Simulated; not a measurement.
{"formula": "MnAl3", "space_group": "Pmmn", "property": "magnetocrystalline anisotropy and orbital moments", "method": {"name": "r²SCAN with spin–orbit coupling, in the projected form, by second variation, summed by tetrahedra", "program": "dft", "known_error": "On 20 ferromagnetic metals in our tests, given their measured structures and orders, it had the measured easy direction for 16 and the anisotropy constant within a factor of two for 10, but another order can reverse its sign. r²SCAN has no unique form for spins that can tilt. On 60 random magnets with small cells, in the DFT code but with smearing, older PAW data and coarser k-meshes, the spin–orbit part in its multicollinear form, which we trust less, differed from the projected form's by a median of 21%, and had the other sign for 6. In the projected form, second variation came within 10% of self-consistent runs for 56 of the 58 of those that had both."}, "notes": ["The anisotropy is for 0 K, and includes the dipolar energy. We haven't tested the orbital moments against measurements.", "An element's sites are numbered as they come in the structure.", "The remaining notes are on the crystal's structure and ground state.", "r²SCAN can give a metal moments that are too large, or that the real one lacks, and can choose the wrong order."], "caution": "The crystal's structure or ground state is in some doubt; see the notes after the results.", "structure": {"origin_choice": 2, "cell": {"a": 4.583, "b": 5.268, "c": 4.754}, "sites": [["Mn", "2a", 0.25, 0.25, 0.1501], ["Al", "2b", 0.25, 0.75, 0.1459], ["Al", "4e", 0.25, 0.0009, 0.6585]], "relaxed_in": "r²SCAN", "starting_structure": "a calculated one from the Alexandria database"}, "values": {"anisotropy_constant_MJ_per_m3": 0.034, "anisotropy_energy_meV_per_magnetic_atom": 0.012, "easy_axis": "b", "hard_axis": "a", "direction_is_clear_of_the_k_point_error": true, "orbital_moments_μB": {"spins along b": {"Mn": 0.016}, "spins along c": {"Mn": 0.017}}}, "ground_state": {"method": "r²SCAN", "program": "dft", "energy_above_hull_meV_per_atom": 20, "magnetic_order": "antiferromagnetic"}, "notes_on_the_results": {"notes": ["In the calculated order, spins are parallel out to 4.58 Å, and opposed in all of the Mn–Mn pairs at 4.75 Å and in all at 4.82 Å. The real crystal's pattern can be another.", "Spin–orbit coupling is added to the collinear state by second variation. In r²SCAN the spin moments within atomic spheres are Mn ±2.80, Al1 ±0.06 μB.", "The easiest direction is b. Spins along c cost 0.0123 meV per magnetic atom more, and along a, the hardest, 0.0171. The barrier between the first two is K = 0.0343 MJ/m³, to within about 0.0032 from the k-points and how they are summed.", "In meV per magnetic atom, the energy along c less that along b is made of −0.032 from spin–orbit coupling in second variation with smearing, +0.000 from removing the smearing and +0.044 from the dipolar fields between the atoms (without a sample's shape). Half the change in each element's spin–orbit energy is Mn −0.032, Al +0.001. That splits what two elements cause together equally between them, and would add up to the first part if second order were exact.", "Orbital moments are means over a site's atoms, projected on orthogonalised (Löwdin) atomic orbitals, in second variation, and positive where parallel to the atom's spin.", "The dipolar part is summed over the spin density of the run without spin–orbit coupling. It leaves out each atom's field on itself, taking an atom to be all the points that lie nearest to it. With touching spheres as the atoms, it would be +0.045 meV per magnetic atom, in place of +0.044.", "In its projected form, r²SCAN sees the spin density only along the direction that is being tested, so a tilt of the spins away from that direction has no exchange field.", "The finest k-mesh has 1,280 points. The directions' energies are summed on it by tetrahedra, which have no smearing but converge more slowly with the k-mesh. The density, the spin and orbital moments and the elements' shares have a Gaussian smearing of 0.1 eV. The PAW data and the cutoff, of 528 eV, are the defaults of the DFT code.", "The remaining notes are on the crystal's structure and ground state.", "Another structure of this formula, one built by analogy with a form of CrAl₃, in space group I4/mmm, lies 16 meV per atom below the crystal."]}, "run_times": {"this_property": ["r²SCAN single point (16 atoms, 160 k-points, spin-polarised): 28 s on 4 vCPUs (Intel Xeon).", "NumPy and SciPy, dipolar sum over the spin density: 10 s on 4 vCPUs (Intel Xeon).", "r²SCAN single point with force-theorem magnetic anisotropy, continued from the converged state (16 atoms, 160 k-points, 1,280-point k-mesh for the non-self-consistent bands, spin-polarised): 9.6 min on 4 vCPUs (Intel Xeon).", "Together these used 41 vCPU-minutes."]}}